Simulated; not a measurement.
{"formula": "RbMnAs2O7", "space_group": "P-1", "property": "band gap", "method": {"name": "HSE06, without phonons or spin–orbit coupling", "program": "dft", "known_error": "In our tests on 44 magnetic insulators of 3d metals, HSE06 missed the measured gap, mostly an edge of absorption, by 0.7 eV on average, and was usually too wide."}, "notes": ["Excitations within a partly filled d shell can absorb light far below this gap.", "Coordinates of k are in the reciprocal axes of the conventional cell.", "The remaining notes are on the crystal's structure and ground state.", "r²SCAN+U can choose the wrong magnetic order, or give one to a crystal that really has none."], "structure": {"cell": {"a": 6.286, "b": 6.361, "c": 8.724, "alpha": 96.4, "beta": 102.11, "gamma": 103.28}, "sites": [["Rb", "1a", 0, 0, 0], ["Rb", "1b", 0, 0, 0.5], ["Mn", "2i", 0.3825, 0.6883, 0.2281], ["As", "2i", 0.1695, 0.4739, 0.8079], ["As", "2i", 0.4883, 0.2421, 0.3341], ["O", "2i", 0.0934, 0.6843, 0.2737], ["O", "2i", 0.2272, 0.6277, 0.6558], ["O", "2i", 0.2142, 0.6463, 0.973], ["O", "2i", 0.3218, 0.2864, 0.81], ["O", "2i", 0.3288, 0.3778, 0.2226], ["O", "2i", 0.4297, 0.9976, 0.2188], ["O", "2i", 0.4522, 0.2397, 0.5155]], "relaxed_in": "r²SCAN+U (U = 1.7 eV on Mn)", "starting_structure": "a guess, made by putting other elements into another crystal's structure, and relaxing or resizing it with learned potentials"}, "values": {"band_gap_eV": 3.03, "gap_type": "indirect", "valence_top_at": "zone-boundary point k = (0.5, −0.5, 0)", "conduction_bottom_at": "zone-boundary point k = (0, 0, 0.5)", "least_direct_gap_eV": 3.29, "least_direct_gap_at": "Γ", "sizes_of_the_largest_moments_within_atomic_spheres_μB": {"Mn": 3.35}}, "ground_state": {"method": "r²SCAN+U", "program": "dft", "energy_above_hull_meV_per_atom": 0, "band_gap_eV": 1.5, "magnetic_order": "antiferromagnetic"}, "run_times": {"this_property": ["HSE06 single point with band energies (22 atoms, 24 k-points, bands at 5 k-points, spin-polarised): 2.0 min on 16 vCPUs (Intel Xeon)."]}}